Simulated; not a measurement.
{"material": "ZrO2 with La on 6.25% of the cation sites and Nb on 6.25% of the cation sites, as a (001) film at -2% biaxial strain", "series": ["Fluorite oxides with 2 La on cation sites and 2 Nb on cation sites, in a cell of 32 formula units, as a (001) film at -2% strain: the host changes", "ZrO2 with 2 X on cation sites and 2 Nb on cation sites, in a cell of 32 formula units, as a (001) film at -2% strain: the element X changes", "ZrO2 with 2 La on cation sites and 2 Nb on cation sites, in a cell of 32 formula units, as a (001) film: the strain changes"], "method": "Plane-wave PAW DFT in our DFT code, with static nuclei, in a neutral periodic cell of 32 formula units, Zr28La2Nb2O64. Structures were searched with the learned potential PET-MAD, which also proposed the steps, and relaxed on r²SCAN+rVV10's forces at the k-point (¼, ¼, ¼). Values in r²SCAN, PBEsol and LDA are each relaxed again in that functional, on its own lattice, and HSE06's are single points on the r²SCAN+rVV10 structures. Energies, gaps and charges are taken on four k-points that include Γ, after a search for lower electronic states, which also tries spin in the main method, and in the others if the gap is narrow. A gap is between the last filled and the first empty level there, a defect's included. The smooth cutoff is centred at 570 eV, or 510 eV in HSE06. The film is a bulk cell with no surfaces, whose plane is held at this strain from the same composition's stress-free polar phase (positive is tensile). It can stretch and shear out of that plane. The polar phase's long axis is a, its polar and spacer layers alternate along b, and its polar axis is c. Space groups are those of the pure oxides. Each phase was tested for a plateau by relaxing its atoms further, towards 0.001 eV/Å, and then its cell if they moved, and any fall of over 0.5 meV per formula unit was kept. The cations are in one fixed quasi-random arrangement. Coordinations are Hoppe's effective ones, with their weighted bond lengths. The search for the tetragonal phase leans against forms in which Hf and Zr lose their eighth bond, and of two searches for a sevenfold phase, one that keeps it whole is preferred to one that half collapses. Each rival phase is clamped to the same plane, in the lowest of the orientations that fit it best. The polar phase has the film's named orientation, and is listed again in its own lowest one, which is the fair match for its rivals. Lattices are in the first one's axes. The orientations that are tried follow the pure phase's shape and symmetry, so with dopants or vacancies an untried one can lie lower. The other methods keep the main one's orientations, which needn't be their lowest, as the functionals differ in how far they favour a denser one. A phase that wasn't found may last in an orientation that fits less well. Two cells' levels are lined up by the mean electrostatic potential at their O atoms. There is no vibrational, surface or interface energy.", "known_errors": ["The checks against measurements give mean differences, for r²SCAN+rVV10 unless another method is named. Our marks were set beforehand. A value's is in brackets, and changes between compositions or stresses have to be within 50% of their size, with 80% going the right way.", "The polar phase's lattice constants, against measured ones of HfO2 with Ce, Y or Zr and of ZrO2: 0.6% off on 16 values (mark 1%). This met our marks.", "The HSE06 gap, against a film of Hf0.5Zr0.5O2: 6% too high on 1 value (mark 10%). This met our marks.", "The tetragonal phase's energy over the monoclinic's at 0 K, against the heats of that change in hot HfO2 and ZrO2: 28% too high on 2 values (mark 30%); the change is 98% off. This missed our marks.", "Whether the dopants with which one lab found a high remanent polarisation (Y, La, Sr, Ba, Nd, Sm and Er) favour polar over monoclinic HfO2, at 6.25%, more than those with a low one (Al, Ga, In, Mg, Co and Ni): 42 of 42 pairs go the right way. This met our marks. The order within either group wasn't tested.", "Which way HfO2's phases move with more Y, Sr, Ba, Mg or Ce, against experiment: 5 of 6 go the right way. This met our marks. The wrong one is Mg's.", "Other dopants weren't checked, nor the effects of vacancies or strain.", "VASP's r²SCAN+rVV10 differs by 6% on 23 energies (of 36 meV per formula unit on average).", "In undoped crystals, on 33 energies (of 47 meV per formula unit on average), the differences from the RPA are 6% for r²SCAN+rVV10, 33% for r²SCAN, 13% for PBEsol, 35% for LDA and 50% for HSE06.", "A doped cell's stress-free phases are searched twice, the second time harder. So a lower form may remain.", "Another quasi-random arrangement of the dopants changed 84 energies between phases by 24% on average, and 28 meV per formula unit at most."], "energy_over_the_polar_phase_meV_per_formula_unit": {"monoclinic (P2₁/c)": {"r²SCAN+rVV10": -5.1, "r²SCAN": -22.6, "PBEsol": -21.9, "LDA": -5.9, "HSE06": -36.1, "methods_agree_on_the_sign": "yes"}, "antipolar orthorhombic (Pbca)": {"r²SCAN+rVV10": -39.9, "r²SCAN": -33.0, "PBEsol": -35.9, "LDA": -40.9, "HSE06": -29.0, "methods_agree_on_the_sign": "yes"}, "tetragonal (P4₂/nmc)": {"r²SCAN+rVV10": -13.3, "r²SCAN": -8.4, "PBEsol": -12.9, "LDA": -29.0, "HSE06": -8.4, "methods_agree_on_the_sign": "yes"}, "best-oriented polar": {"r²SCAN+rVV10": -21.5, "r²SCAN": -19.5, "PBEsol": -20.7, "LDA": -22.9, "HSE06": -19.2, "methods_agree_on_the_sign": "yes"}}, "lowest_of_these": {"r²SCAN+rVV10": "antipolar", "r²SCAN": "antipolar", "PBEsol": "antipolar", "LDA": "antipolar", "HSE06": "monoclinic"}, "changes": {"from": "ZrO2 with La on 6.25% of the cation sites and Nb on 6.25% of the cation sites, as a (001) film at 0% biaxial strain", "the monoclinic (P2₁/c) phase's energy over that of the polar phase in the film's named orientation, in meV per formula unit": {"r²SCAN+rVV10": 6.3, "r²SCAN": 1.1, "PBEsol": 6.3, "LDA": 9.8, "HSE06": -3.4, "methods_agree_on_the_sign": "no"}, "the antipolar orthorhombic (Pbca) phase's energy over that of the polar phase in the film's named orientation, in meV per formula unit": {"r²SCAN+rVV10": -28.7, "r²SCAN": -27.2, "PBEsol": -27.5, "LDA": -29.4, "HSE06": -26.4, "methods_agree_on_the_sign": "yes"}, "the tetragonal (P4₂/nmc) phase's energy over that of the polar phase in the film's named orientation, in meV per formula unit": {"r²SCAN+rVV10": -19.3, "r²SCAN": -15.8, "PBEsol": -20.9, "LDA": -28.7, "HSE06": -17.2, "methods_agree_on_the_sign": "yes"}, "the best-oriented polar phase's energy over that of the polar phase in the film's named orientation, in meV per formula unit": {"r²SCAN+rVV10": -21.5, "r²SCAN": -19.5, "PBEsol": -20.7, "LDA": -22.9, "HSE06": -19.2, "methods_agree_on_the_sign": "yes"}, "the polar phase's gap, in eV": {"r²SCAN+rVV10": 0.01, "r²SCAN": -0.02, "PBEsol": -0.01, "LDA": 0.01, "HSE06": 0.01, "methods_agree_on_the_sign": "too close to tell"}, "the polar phase's last filled and first empty levels, in eV": {"HSE06": [0.05, 0.06]}}, "phases": {"polar orthorhombic (Pca2₁)": {"search": "PET-MAD relaxed 17 starts, of which 17 kept this phase, and r²SCAN+rVV10 refined 1.", "r²SCAN+rVV10": {"a_b_c_A": [5.187, 4.995, 5.19], "angles_deg": [89.4, 89.7, 90.0], "volume_per_cation_site_A3": 33.62, "by_element": {"La": {"coordination": 6.8, "bond_A": 2.357, "bader_charge_e": 2.14}, "Zr": {"coordination": 6.7, "bond_A": 2.133, "bader_charge_e": 2.68}, "Nb": {"coordination": 6.5, "bond_A": 2.034, "bader_charge_e": 2.88}, "O": {"coordination": 3.3, "bond_A": 2.129, "bader_charge_e": -1.33}}, "mean_anion_shifts_from_fluorite_A": {"tetragonal_along_a": 0.34, "polar_along_c": 0.294, "antipolar_along_c": 0.286}, "mean_stress_in_the_plane_GPa": -9.0, "rms_shift_from_the_pure_phase_A": 0.12}, "r²SCAN": {"a_b_c_A": [5.206, 5.006, 5.201], "angles_deg": [89.4, 89.7, 90.0]}, "PBEsol": {"a_b_c_A": [5.172, 4.985, 5.18], "angles_deg": [89.4, 89.7, 90.0]}, "LDA": {"a_b_c_A": [5.126, 4.951, 5.145], "angles_deg": [89.3, 89.7, 90.0]}, "gap_eV": {"r²SCAN+rVV10": 3.55, "r²SCAN": 3.54, "PBEsol": 3.11, "LDA": 3.13, "HSE06": 4.64}}, "monoclinic (P2₁/c)": {"search": "PET-MAD relaxed 20 starts, of which 20 kept this phase, and r²SCAN+rVV10 refined 4.", "r²SCAN+rVV10": {"a_b_c_A": [5.187, 4.995, 5.456], "angles_deg": [97.7, 89.9, 90.0], "volume_per_cation_site_A3": 35.03, "by_element": {"La": {"coordination": 6.5, "bond_A": 2.34, "bader_charge_e": 2.14}, "Zr": {"coordination": 6.5, "bond_A": 2.123, "bader_charge_e": 2.68}, "Nb": {"coordination": 5.9, "bond_A": 2.01, "bader_charge_e": 2.87}, "O": {"coordination": 3.2, "bond_A": 2.123, "bader_charge_e": -1.33}}, "mean_stress_in_the_plane_GPa": -7.8}, "r²SCAN": {"a_b_c_A": [5.206, 5.006, 5.467], "angles_deg": [97.7, 89.9, 90.0]}, "PBEsol": {"a_b_c_A": [5.172, 4.985, 5.431], "angles_deg": [98.1, 89.9, 90.0]}, "LDA": {"a_b_c_A": [5.126, 4.951, 5.328], "angles_deg": [97.8, 89.9, 90.0]}, "gap_eV": {"r²SCAN+rVV10": 3.59, "r²SCAN": 3.59, "PBEsol": 3.11, "LDA": 3.09, "HSE06": 4.67}, "last_filled_and_first_empty_levels'_shifts_from_the_polar_phase_eV": {"HSE06": [-0.11, -0.08]}}, "antipolar orthorhombic (Pbca)": {"search": "PET-MAD relaxed 19 starts, of which 19 kept this phase, and r²SCAN+rVV10 refined 1.", "r²SCAN+rVV10": {"a_b_c_A": [5.187, 4.995, 5.283], "angles_deg": [89.9, 90.1, 90.0], "volume_per_cation_site_A3": 34.22, "by_element": {"La": {"coordination": 6.9, "bond_A": 2.38, "bader_charge_e": 2.15}, "Zr": {"coordination": 6.7, "bond_A": 2.151, "bader_charge_e": 2.69}, "Nb": {"coordination": 6.6, "bond_A": 2.053, "bader_charge_e": 2.88}, "O": {"coordination": 3.3, "bond_A": 2.146, "bader_charge_e": -1.33}}, "mean_stress_in_the_plane_GPa": 0.2}, "r²SCAN": {"a_b_c_A": [5.206, 5.006, 5.292], "angles_deg": [89.9, 90.1, 90.0]}, "PBEsol": {"a_b_c_A": [5.172, 4.985, 5.27], "angles_deg": [89.9, 90.1, 90.0]}, "LDA": {"a_b_c_A": [5.126, 4.951, 5.233], "angles_deg": [89.9, 90.1, 90.0]}, "gap_eV": {"r²SCAN+rVV10": 3.45, "r²SCAN": 3.45, "PBEsol": 3.04, "LDA": 3.05, "HSE06": 4.55}, "last_filled_and_first_empty_levels'_shifts_from_the_polar_phase_eV": {"HSE06": [-0.08, -0.17]}}, "tetragonal (P4₂/nmc)": {"search": "PET-MAD relaxed 18 starts, of which 18 kept this phase, and r²SCAN+rVV10 refined 1.", "r²SCAN+rVV10": {"a_b_c_A": [5.187, 4.995, 5.239], "angles_deg": [90.1, 90.0, 90.0], "volume_per_cation_site_A3": 33.94, "by_element": {"La": {"coordination": 7.9, "bond_A": 2.408, "bader_charge_e": 2.15}, "Zr": {"coordination": 6.6, "bond_A": 2.147, "bader_charge_e": 2.69}, "Nb": {"coordination": 4.3, "bond_A": 1.914, "bader_charge_e": 2.83}, "O": {"coordination": 3.2, "bond_A": 2.14, "bader_charge_e": -1.33}}, "mean_stress_in_the_plane_GPa": -3.4, "rms_shift_from_the_pure_phase_A": 0.16, "share_of_Hf_and_Zr_with_eight_bonds_of_those_that_vacancies_allow": 1}, "r²SCAN": {"a_b_c_A": [5.206, 5.006, 5.268], "angles_deg": [90.3, 90.0, 90.0]}, "PBEsol": {"a_b_c_A": [5.172, 4.985, 5.209]}, "LDA": {"a_b_c_A": [5.126, 4.951, 5.142]}, "gap_eV": {"r²SCAN+rVV10": 3.7, "r²SCAN": 3.73, "PBEsol": 3.27, "LDA": 3.23, "HSE06": 4.81}, "last_filled_and_first_empty_levels'_shifts_from_the_polar_phase_eV": {"HSE06": [-0.12, 0.04]}}, "best-oriented polar": {"search": "PET-MAD relaxed 18 starts, of which 18 kept this phase, and r²SCAN+rVV10 refined 2.", "r²SCAN+rVV10": {"a_b_c_A": [5.187, 4.995, 5.314], "angles_deg": [90.0, 89.8, 90.0], "volume_per_cation_site_A3": 34.43, "by_element": {"La": {"coordination": 6.8, "bond_A": 2.371, "bader_charge_e": 2.15}, "Zr": {"coordination": 6.6, "bond_A": 2.145, "bader_charge_e": 2.69}, "Nb": {"coordination": 6.3, "bond_A": 2.038, "bader_charge_e": 2.87}, "O": {"coordination": 3.3, "bond_A": 2.14, "bader_charge_e": -1.33}}, "mean_stress_in_the_plane_GPa": -1.1}, "r²SCAN": {"a_b_c_A": [5.206, 5.006, 5.332], "angles_deg": [90.0, 89.8, 90.0]}, "PBEsol": {"a_b_c_A": [5.172, 4.985, 5.299], "angles_deg": [90.0, 89.8, 90.0]}, "LDA": {"a_b_c_A": [5.126, 4.951, 5.255], "angles_deg": [90.0, 89.7, 90.0]}, "gap_eV": {"r²SCAN+rVV10": 3.53, "r²SCAN": 3.56, "PBEsol": 3.11, "LDA": 3.12, "HSE06": 4.63}, "last_filled_and_first_empty_levels'_shifts_from_the_polar_phase_eV": {"HSE06": [-0.05, -0.06]}}, "non-polar orthorhombic (Pbcn)": {"not_found": "It wasn't found without stress, so it wasn't tried as a film."}}, "r²SCAN+rVV10_structure_of_the_polar_phase": {"cell_A": [[10.374, 0.0, 0.0], [0.0, 9.991, 0.0], [0.047, 0.111, 10.379]], "fractional_positions": {"La": "0.0065 0.0010 0.0062; 0.5073 0.5003 0.5034", "Zr": "0.0161 0.0086 0.5003; 0.9857 0.2456 0.2542; 0.9851 0.2421 0.7486; 0.0146 0.5099 0.0002; 0.0179 0.5087 0.4994; 0.9833 0.7387 0.2540; 0.9823 0.7381 0.7442; 0.2376 0.0112 0.2502; 0.2338 0.0117 0.7488; 0.2637 0.2402 0.9969; 0.2654 0.2367 0.4963; 0.2349 0.5094 0.7532; 0.2700 0.7412 0.9967; 0.2641 0.7463 0.5024; 0.5168 0.0094 0.0014; 0.5155 0.0085 0.4979; 0.4872 0.2392 0.2481; 0.4836 0.2368 0.7526; 0.5155 0.5085 0.9992; 0.4852 0.7422 0.2484; 0.7362 0.0112 0.2511; 0.7375 0.0095 0.7519; 0.7654 0.2472 0.0029; 0.7691 0.2391 0.5010; 0.7345 0.5128 0.2479; 0.7358 0.5096 0.7514; 0.7651 0.7390 0.9960; 0.7651 0.7410 0.4986", "Nb": "0.2341 0.5120 0.2466; 0.4852 0.7444 0.7500", "O": "0.1370 0.1580 0.1346; 0.1210 0.1461 0.3772; 0.1308 0.1463 0.6241; 0.1285 0.1569 0.8683; 0.0694 0.4232 0.1916; 0.1927 0.4155 0.4220; 0.0705 0.4116 0.6804; 0.1869 0.4164 0.9357; 0.1388 0.6466 0.1288; 0.1173 0.6460 0.3760; 0.1346 0.6435 0.6245; 0.1172 0.6456 0.8754; 0.0749 0.9079 0.2085; 0.1893 0.9152 0.4400; 0.0698 0.9081 0.6788; 0.1957 0.9045 0.9210; 0.3825 0.1135 0.1237; 0.3707 0.0909 0.3741; 0.3815 0.1054 0.6242; 0.3699 0.1023 0.8758; 0.3130 0.3547 0.1859; 0.4311 0.3146 0.4208; 0.3240 0.3492 0.6688; 0.4319 0.3393 0.9329; 0.3802 0.6017 0.1272; 0.3523 0.6146 0.3636; 0.3800 0.6213 0.6420; 0.3719 0.6070 0.8764; 0.3246 0.8477 0.1681; 0.4388 0.8333 0.4343; 0.3250 0.8441 0.6845; 0.4439 0.8362 0.9220; 0.6325 0.1462 0.1249; 0.6193 0.1435 0.3736; 0.6321 0.1422 0.6261; 0.6150 0.1475 0.8783; 0.5658 0.4111 0.1808; 0.6963 0.4021 0.4189; 0.5725 0.4072 0.7073; 0.6875 0.4192 0.9401; 0.6287 0.6476 0.1220; 0.6270 0.6561 0.3678; 0.6312 0.6573 0.6361; 0.6152 0.6512 0.8726; 0.5694 0.9126 0.1829; 0.6857 0.9144 0.4352; 0.5632 0.9057 0.6892; 0.6874 0.9159 0.9347; 0.8737 0.1204 0.1389; 0.8708 0.1052 0.3789; 0.8850 0.1036 0.6270; 0.8574 0.1197 0.8690; 0.8252 0.3528 0.1761; 0.9436 0.3359 0.4360; 0.8191 0.3427 0.6768; 0.9404 0.3388 0.9336; 0.8834 0.6117 0.1228; 0.8704 0.6021 0.3745; 0.8810 0.6042 0.6216; 0.8684 0.5947 0.8742; 0.8256 0.8498 0.1682; 0.9335 0.8379 0.4311; 0.8161 0.8432 0.6746; 0.9232 0.8251 0.9097"}}, "run_times": ["one phase's search with PET-MAD, and its r²SCAN+rVV10 relaxations in our DFT code, 10 runs (96 atoms): 194 to 1,108 s each on 8 vCPUs (AMD EPYC, Intel Xeon).", "tighter r²SCAN+rVV10 relaxations of the phases in our DFT code, 6 runs (96 atoms): 55 to 97 s each on 8 vCPUs (AMD EPYC 9755, Intel Xeon).", "one phase's r²SCAN+rVV10 relaxations in our DFT code as a clamped film, with starts and steps from PET-MAD, 5 runs (96 atoms): 152 to 582 s each on 8 vCPUs (AMD EPYC 9755, Intel Xeon).", "r²SCAN+rVV10 single points in our DFT code, with a search for lower electronic states and Bader charges (96 atoms): 1,769 s on 8 vCPUs (AMD EPYC 9755).", "the phases, bands and saddle relaxed again in r²SCAN, in our DFT code, with steps from PET-MAD (96 atoms): 2,127 s on 8 vCPUs (AMD EPYC 9755).", "tighter r²SCAN relaxations of the phases in our DFT code (96 atoms): 406 s on 8 vCPUs (AMD EPYC 9755).", "r²SCAN single points in our DFT code, with a search for lower electronic states (96 atoms): 675 s on 8 vCPUs (AMD EPYC 9755).", "the phases, bands and saddle relaxed again in PBEsol, in our DFT code, with steps from PET-MAD (96 atoms): 1,197 s on 8 vCPUs (AMD EPYC 9755).", "tighter PBEsol relaxations of the phases in our DFT code (96 atoms): 208 s on 8 vCPUs (AMD EPYC 9755).", "PBEsol single points in our DFT code, with a search for lower electronic states (96 atoms): 167 s on 8 vCPUs (AMD EPYC 9755).", "the phases, bands and saddle relaxed again in LDA, in our DFT code, with steps from PET-MAD (96 atoms): 1,452 s on 8 vCPUs (AMD EPYC 9755).", "tighter LDA relaxations of the phases in our DFT code (96 atoms): 200 s on 8 vCPUs (AMD EPYC 9755).", "LDA single points in our DFT code, with a search for lower electronic states (96 atoms): 165 s on 8 vCPUs (AMD EPYC 9755).", "HSE06 single points in our DFT code, with a search for lower electronic states (96 atoms): 64 s on one H100."]}